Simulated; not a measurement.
{"film": "amorphous In₂O₃", "defect": "an oxygen vacancy", "method": "Plane-wave PAW DFT in VASP 6.6.1, with the potentials In_d, Ga_d_GW, Zn, O and H, at 450 eV, in a periodic amorphous cell of about 72 metal atoms, made self-consistent at the one k-point (¼, ¼, ¼). Each run begins with a rough one in PBEsol, which in a charged cell gives a BRMIX warning, as it starts from neutral atoms. Every run is a single point at a structure that r²SCAN relaxed in our DFT code, in a cell that a learned potential had quenched. A defect's structure is a minimum from a search about one site. It needn't be the lowest there, nor its charge the stable one. The cell has one defect for about 100 O, and a uniform background cancels any charge. Its O are matched to the perfect film's by the least movement, which also names any vacant site, and a distance from the defect is from the nearest of that site and its H. The O K edge is the absorption of X-rays by one O's 1s electron, in the dipole approximation, as the mean of three polarisations. The cell is made self-consistent, without spin, with a whole 1s electron or half of one taken from that O and from the cell, in the meta-GGA r²SCAN or LAK. With that density held, the empty levels are found at four special k-points. A line's energy is its level, plus the cost in total energy of the whole hole in the same functional, plus one constant for each method, which puts crystalline ZnO's highest peak at 537.6 eV, the median of seven published spectra, which span 1.1 eV. Lines are Gaussians, 1 eV wide at half height, and there are no vibrations or excitations of a second electron. Everything is for 528 to 548 eV. The edge is where the cross-section first reaches 0.25 Mb, the mean energy is weighted by it, and a peak is a maximum that stands out by 3% of the highest. An initial-state shift is the depth of r²SCAN's 1s level with no hole, less the mean in the perfect cell. For that, the levels of the half of the atoms that lie furthest from the defect are aligned with the perfect cell's. The O is the hydroxyl's, or at a vacancy the one within 4 Å whose level the vacancy changes most, up or down. It's compared with the O at the same site of the perfect film. A film's spectrum would be the mean over all its O. In, Ga and Zn count as bonded to O within 2.65, 2.35 and 2.5 Å, and to H within 2.45, 2.2 and 2.25, and H to O within 1.3.", "film's_making": "The film is modelled by 7 cubic, periodic and stoichiometric cells of 180 atoms, with no surface and no hydrogen of their own. A learned potential cooled each from a melt, at 30 K/ps from 1,900 to 700 K, at no pressure. Most compositions were cooled more slowly, but those like this one then tend to crystallise. 5 more of this film's cells were dropped for beginning to crystallise. r²SCAN relaxed the cells to zero pressure, though a cube keeps a shear stress of about 1 GPa, and aged them: it put a vacancy (neutral, and +2) or a proton at each O, or a hydride beside each metal atom, relaxed, undid that and relaxed again, and kept any form that was over 0.04 eV lower with no O–O or metal–metal bond. A wider search can still find lower ones. A sputtered or ALD film isn't made so, and its structure may differ.", "known_errors": "At three sites in r²SCAN with a whole hole, a 3×3×3 mesh in place of the four k-points changed the cross-section by 1% on average, and moved the edge and peaks by at most 0.1 eV, though a faint peak can come or go. No larger cell was tried, and no second code has repeated a spectrum.", "lab_check": "Six measured peaks of crystalline β-Ga₂O₃, In₂O₃ and Mg(OH)₂ were compared with our nearest ones. On the scale that we had fixed beforehand, from the highest peaks of ZnO and MgO, r²SCAN's with a whole hole were 1.0 eV off on average, or 30% of the peaks' spacing, which misses our bar of 15%. That matched different peaks of MgO, so after seeing the spectra we set the scale here on ZnO alone. On it the miss is 0.5 eV (15%) with a whole hole in either functional, which is no fresh test. Half a hole does as well on the oxides, but gives no separate first peak in the hydroxide. The heights weren't checked, and we found no measured spectrum of a film like these or of a defect.", "series": "O K edges: oxygen vacancies in amorphous In₂O₃", "cell": {"name": "cell 4, site 148", "atoms_with_no_defect": "In72 O108", "side_Å": 13.44, "film's_density_g/cm³": 6.77}, "charge": "0", "metals_about_the_vacant_site_in_the_perfect_film": "In4", "atoms_within_4_Å_of_the_defect_or_described_below,_by_their_numbers_in_this_cell,_xyz_in_Å": "the vacant site: 0.00 0.00 0.00; In 23: -0.16 0.71 1.38; In 36: 1.30 -1.06 -0.66; In 5: 0.31 1.90 -1.38; In 50: -1.96 -0.92 -1.19; O 164: -1.64 0.96 -1.92; O 146: 0.96 0.20 -2.53; O 108: -0.71 2.60 0.30; O 86: -2.33 0.68 1.32; O 79: -0.42 -2.45 -1.48; O 142: -2.21 -2.12 0.51; O 175: 1.28 -2.87 0.52; O 150: 0.00 -0.27 3.21; O 113: 1.33 2.07 2.30; O 96: 2.22 2.44 -0.75; O 87: 3.39 -0.44 -0.58; O 155: 2.76 -0.67 2.09; In 16: -3.07 1.95 -0.43; In 13: -0.67 -3.70 0.43; O 95: 2.24 -2.37 -2.22", "about_this_form": ["In r²SCAN this form's highest filled level lies 0.3 to 0.7 eV under the conduction edge. "], "O": "atom 164", "is": "the most changed O within 4 Å", "neighbours_(and_how_many_O_each_metal_has)": "In at 2.04 Å (5 O), In at 2.24 Å (5 O), In at 2.26 Å (6 O), In at 2.29 Å (7 O)", "from_the_defect_Å": 2.7, "in_the_perfect_film": "In at 2.07 Å (6 O), In at 2.24 Å (6 O), In at 2.25 Å (6 O), In at 2.28 Å (6 O)", "moved_from_there_Å": 0.12, "initial-state_shift_in_r²SCAN_eV": 0.58, "of_which_the_change_from_the_perfect_film_eV": 0.28, "absorption_in_the_perfect_film": {"cross-section_in_Mb_at_every_0.5_eV_from_528_eV": {"r²SCAN, whole hole": "0.00 0.00 0.00 0.00 0.02 0.06 0.15 0.34 0.59 0.81 1.05 1.21 1.03 0.66 0.42 0.36 0.38 0.45 0.61 0.75 0.75 0.68 0.64 0.64 0.61 0.58 0.55 0.50 0.45 0.37 0.30 0.27 0.29 0.35 0.39 0.36 0.35 0.33 0.32 0.35 0.38", "r²SCAN, half a hole": "0.00 0.00 0.00 0.01 0.04 0.10 0.21 0.37 0.57 0.79 1.13 1.48 1.25 0.75 0.51 0.45 0.45 0.56 0.75 0.86 0.84 0.79 0.78 0.77 0.77 0.77 0.72 0.65 0.54 0.42 0.35 0.34 0.39 0.43 0.41 0.40 0.39 0.38 0.41 0.42 0.41", "LAK, whole hole": "0.00 0.00 0.00 0.00 0.02 0.06 0.17 0.36 0.58 0.79 1.02 1.16 0.99 0.66 0.43 0.36 0.38 0.45 0.60 0.72 0.70 0.64 0.60 0.60 0.59 0.55 0.52 0.48 0.44 0.38 0.31 0.28 0.29 0.34 0.38 0.36 0.34 0.33 0.32 0.34 0.37"}, "peaks_in_eV_(and_Mb)": {"r²SCAN, whole hole": "533.5 (1.21), 537.7 (0.77), 545.0 (0.39)", "r²SCAN, half a hole": "533.6 (1.48), 537.6 (0.86), 544.5 (0.43)", "LAK, whole hole": "533.5 (1.16), 537.7 (0.73), 545.0 (0.38)"}, "edge_eV": {"r²SCAN, whole hole": 531.28, "r²SCAN, half a hole": 531.15, "LAK, whole hole": 531.24}, "mean_energy_eV": {"r²SCAN, whole hole": 538.23, "r²SCAN, half a hole": 538.32, "LAK, whole hole": 538.22}}, "absorption_with_the_defect": {"cross-section_in_Mb_at_every_0.5_eV_from_528_eV": {"r²SCAN, whole hole": "0.00 0.00 0.00 0.00 0.01 0.05 0.21 0.50 0.74 0.87 0.96 0.98 0.87 0.65 0.46 0.37 0.41 0.44 0.48 0.61 0.69 0.66 0.59 0.60 0.64 0.61 0.56 0.52 0.46 0.40 0.35 0.32 0.32 0.35 0.42 0.44 0.41 0.38 0.38 0.40 0.42", "r²SCAN, half a hole": "0.00 0.00 0.00 0.01 0.03 0.11 0.28 0.56 0.83 1.01 1.12 1.16 1.04 0.75 0.52 0.46 0.48 0.50 0.62 0.76 0.79 0.71 0.68 0.74 0.78 0.76 0.72 0.64 0.54 0.47 0.41 0.38 0.40 0.45 0.47 0.45 0.43 0.44 0.47 0.48 0.47", "LAK, whole hole": "0.00 0.00 0.00 0.00 0.01 0.07 0.24 0.52 0.72 0.82 0.92 0.95 0.85 0.64 0.45 0.37 0.39 0.42 0.47 0.60 0.66 0.62 0.55 0.56 0.61 0.58 0.53 0.50 0.44 0.39 0.36 0.33 0.32 0.35 0.40 0.42 0.40 0.37 0.37 0.39 0.41"}, "peaks_in_eV_(and_Mb)": {"r²SCAN, whole hole": "533.3 (0.99), 538.1 (0.70), 540.0 (0.64), 545.4 (0.44)", "r²SCAN, half a hole": "533.4 (1.16), 537.8 (0.79), 540.0 (0.78), 545.0 (0.47)", "LAK, whole hole": "533.4 (0.96), 538.0 (0.66), 540.1 (0.61), 545.4 (0.42)"}, "edge_eV": {"r²SCAN, whole hole": 531.08, "r²SCAN, half a hole": 530.93, "LAK, whole hole": 531.01}, "mean_energy_eV": {"r²SCAN, whole hole": 538.41, "r²SCAN, half a hole": 538.4, "LAK, whole hole": 538.4}}, "change_from_the_perfect_film_eV": {"edge": {"r²SCAN, whole hole": -0.21, "r²SCAN, half a hole": -0.22, "LAK, whole hole": -0.23}, "mean energy": {"r²SCAN, whole hole": 0.19, "r²SCAN, half a hole": 0.08, "LAK, whole hole": 0.18}}, "run_times": ["r²SCAN ground state, with core levels and field gradients, in VASP, 2 runs (179 to 180 atoms): 687 to 721 s each on 16 vCPUs (AMD EPYC, Intel Xeon).", "r²SCAN single point with a core hole, and its absorption at that density, in VASP, 2 runs (179 to 180 atoms): 1,933 to 2,291 s each on 16 vCPUs (AMD EPYC, Intel Xeon).", "r²SCAN single point with half a core hole, and its absorption at that density, in VASP, 2 runs (179 to 180 atoms): 1,291 to 1,855 s each on 16 vCPUs (Intel Xeon).", "LAK single point with a core hole, and its absorption at that density, in VASP, 2 runs (179 to 180 atoms): 2,142 to 2,185 s each on 16 vCPUs (AMD EPYC, Intel Xeon).", "LAK ground state, with core levels and field gradients, in VASP, 2 runs (179 to 180 atoms): 908 to 1,386 s each on 16 vCPUs (AMD EPYC)."]}